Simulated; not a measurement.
{"formula": "Ce(TeO3)2", "space_group": "P2_1/c", "property": "elastic stiffness", "method": {"name": "r²SCAN, from the stresses under strains of about 1% with the atoms relaxed, at 0 K", "program": "dft", "known_error": "In our tests of r²SCAN on semiconductors and insulators without moments, the bulk modulus was typically 6% from the measured one (167 crystals), and the shear modulus 4%, mostly too high (57)."}, "notes": ["The constants are the independent ones, in Voigt's notation, with x along a and y in the plane of a and b.", "The first three moduli are a polycrystal's, as Hill's means of Reuss's and Voigt's bounds, and they give the sound speeds and the Debye temperature. The hydrostatic bulk modulus is a single crystal's, in the limit of zero pressure. The minimum conductivity is Cahill's estimate of what vibrations alone would carry in the same solid fully disordered, at high temperature, and isn't the crystal's.", "An elastically stable crystal can still have unstable vibrations.", "The values leave out spin–orbit coupling.", "The remaining notes are on the crystal's structure and ground state.", "The gap in r²SCAN is typically 20 to 30% too narrow, by our tests.", "With spin–orbit coupling a gap in r²SCAN is usually too narrow, so it needn't be nearer the real one than the gap without."], "caution": "The crystal's structure or ground state is in some doubt; see the notes after the results.", "values": {"bulk_modulus_GPa": 46.2, "shear_modulus_GPa": 27.0, "young_modulus_GPa": 67.9, "poisson_ratio": 0.26, "elastically_stable": true, "elastic_constants_GPa": {"C11": 113, "C12": 31.4, "C13": 24.1, "C22": 102, "C23": 27.3, "C33": 56.9, "C44": 32.3, "C55": 21.1, "C66": 25.1, "C15": 8.3, "C25": 2.9, "C35": -2.7, "C46": 1.1}, "density_g_per_cm3": 5.86, "hydrostatic_bulk_modulus_GPa": 43.8, "bulk_modulus_bounds_GPa": [43.8, 48.5], "shear_modulus_bounds_GPa": [25.8, 28.3], "universal_anisotropy_index": 0.58, "bulk_over_shear_modulus": 1.71, "young_moduli_along_x_y_z_GPa": [94.5, 84.5, 46.1], "linear_compressibilities_along_x_y_z_per_TPa": [4.77, 4.84, 13.2], "longitudinal_sound_speed_km_per_s": 3.75, "transverse_sound_speed_km_per_s": 2.15, "mean_sound_speed_km_per_s": 2.39, "debye_temperature_K": 285, "minimum_lattice_thermal_conductivity_W_per_m_K": 0.72}, "structure": {"cell": {"a": 7.077, "b": 11.184, "c": 8.532, "beta": 124.44}, "sites": [["Ce", "4e", 0.2443, 0.0915, 0.003], ["Te", "4e", 0.2264, 0.0783, 0.4585], ["Te", "4e", 0.3057, 0.7236, 0.5679], ["O", "4e", 0.0305, 0.0204, 0.707], ["O", "4e", 0.0632, 0.2227, 0.3841], ["O", "4e", 0.1133, 0.597, 0.5443], ["O", "4e", 0.3544, 0.0981, 0.3161], ["O", "4e", 0.4714, 0.7517, 0.3311], ["O", "4e", 0.5002, 0.5991, 0.5873]], "relaxed_in": "r²SCAN", "starting_structure": "a measured one from the Crystallography Open Database"}, "ground_state": {"method": "r²SCAN", "program": "dft", "energy_above_hull_meV_per_atom": 0, "magnetic_order": "none"}, "notes_on_the_results": {"notes": ["The remaining notes are on the crystal's structure and ground state.", "The ground state's band edges weren't searched for again with spin–orbit coupling, so its gap with that may be too wide."]}, "run_times": {"this_property": ["r²SCAN relaxation in a fixed cell for the elastic constants, 7 runs (36 atoms, 32 k-points): from 1.8 min to 5.0 min (both of those: 7 steps) on 4 vCPUs, summing to 23 min.", "r²SCAN relaxation in a fixed cell for the elastic constants, 2 runs (36 atoms, 32 k-points): 72 s (4 steps) and 1.9 min (7 steps) on 16 vCPUs (Intel Xeon).", "Together these used 2.4 vCPU-hours."]}}